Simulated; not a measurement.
{"formula": "BaFeIrO6", "space_group": "P312", "property": "orbital make-up of the electronic states", "method": {"name": "r²SCAN+U (U = 2.5 eV on Fe), with Löwdin's projections of the states", "program": "our DFT code", "known_error": "In our tests on eleven compounds of Cr to Ni, VASP's U, which acts on other orbitals than our DFT code's, gave the d states 1 to 9 points more of the valence edge, in one made the lowest empty state another band's, and moved the d states' centre up by up to 0.4 eV and the anion's p down by up to 0.6 in the five where those were compared, while another choice of orbitals often changes a share by 10 to 60% of itself."}, "notes": ["Our DFT code projects the states on free atoms' orbitals, made orthogonal by Löwdin's method, and our own script averages over energy, so counts and shares are approximate.", "A shell's centre is the mean energy of the middle 80% of its filled states, over all its element's atoms, and its marks are the means around their 10% and 90% points. Its count includes its share of the bonds, so a formally empty shell has one too.", "What a shell has below the lowest energy that is counted, as in the 2s bands of N, O and F, is left out, so its count can be short.", "Energies are from the Fermi level, and states are counted down to −12 eV, or −17 for Ba 5p. A shell may have gaps between its marks, so its centre is a mean and needn't be a level. Weight in a distant band can pull a mark far out, and the centre too.", "The U lowers the filled states of the shell that it acts on and raises the empty ones, so these figures depend on its size.", "Densities of states are of both spins, and are converged to about 5%, except beside narrow peaks and in dips. Those at the Fermi level are averaged over about 0.1 eV, so beside a steep edge they take in its tail.", "The rest of the states lies in shells that aren't named, such as most elements' outer s, or in no orbital, as between the atoms. Most metals' empty p shells aren't projected on, so their neighbours' counts and shares take in part of that weight.", "The empty d shell of Ba is projected on for the shares, and not for the counts.", "The d shell of Ba is wide enough to take in part of the neighbours' states, so its weight at the Fermi level can be too high.", "These states are calculated without spin–orbit coupling, which would split Ba 5p and Ir 5d.", "The remaining notes are on the crystal's structure and ground state.", "The magnetic orders were compared without spin–orbit coupling, which is strong on Ir, and can change which is lowest.", "r²SCAN+U can choose the wrong magnetic order, or give one to a crystal that really has none."], "caution": "The crystal's structure or ground state is in some doubt; see the notes after the results.", "values": {"filled_shells": {"Ba 5p": {"electrons_per_atom": 5.9, "centre_eV": -11.19, "lower_mark_eV": -11.3, "upper_mark_eV": -10.2}, "Fe 3d": {"electrons_per_atom": 5.6, "centre_eV": -5.88, "lower_mark_eV": -7.4, "upper_mark_eV": -2.0}, "Ir 5d": {"electrons_per_atom": 5.9, "centre_eV": -5.83, "lower_mark_eV": -7.2, "upper_mark_eV": -1.1}, "O 2p": {"electrons_per_atom": 4.9, "centre_eV": -3.31, "lower_mark_eV": -6.8, "upper_mark_eV": -1.1}}, "states_at_the_fermi_level_per_eV_per_atom": 0.14, "mean_states_per_eV_per_atom_in_ranges_from_the_fermi_level": {"−1.5 to 0 eV": 0.37, "−0.3 to 0 eV": 0.33, "0 to 0.3 eV": 0.4, "0 to 1.5 eV": 0.3}, "shares_at_the_fermi_level_percent": {"O 2p": 58, "Ir 5d": 31, "Fe 3d": 6, "Ba 5d": 2, "the rest": 3}, "states_at_the_fermi_level_per_eV_per_atom_of_its_element": {"Ba 5d": 0.024, "Fe 3d": 0.071, "Ir 5d": 0.38, "O 2p": 0.12}}, "structure": {"cell": {"a": 5.245, "c": 5.638}, "sites": [["Ba", "1a", 0, 0, 0], ["Fe", "1d", "1/3", "2/3", 0.5], ["Ir", "1f", "2/3", "1/3", 0.5], ["O", "6l", 0.4005, 0.0134, 0.6927]], "relaxed_in": "r²SCAN+U (U = 2.5 eV on Fe)", "starting_structure": "a calculated one from the Alexandria database"}, "ground_state": {"method": "r²SCAN+U", "program": "our DFT code", "energy_above_hull_meV_per_atom": 63, "magnetic_order": "antiferromagnetic", "kind_of_order_is_decided_in_this_method": false}, "notes_on_the_results": {"notes": ["Within 1.5 eV of the Fermi level the density of states, per eV and atom and averaged over about 0.1 eV, is highest (0.75) at −0.70 eV. It stays above half of that from −0.88 to −0.58 eV. Within 1.5 eV of the Fermi level it is lowest (0.000) at the upper end of that range.", "The remaining notes are on the crystal's structure and ground state.", "The magnetic order is undecided, since the lowest states are too close to rank with confidence.", "A distortion to a lower symmetry strains the crystal by up to 2.0% and shifts atoms by up to 0.07 Å, which is averaged out in the structure that is given.", "The electrons with a U may settle in several states, and this is the lowest that a search found in this cell.", "The crystal comes out as a metal with its U, which suits insulators: a U favours moments, and an order of charges or orbitals that would open a gap can be missed."]}, "run_times": {"this_property": ["Our DFT code, r²SCAN+U single point with density of states, 2 runs (18 atoms, 256 k-points, 1,350-point k-mesh for the density of states, spin-polarised): 4.9 to 7.1 min each on 16 vCPUs (AMD EPYC).", "Of these, the runs added for the analysis of the shells (methods run: r²SCAN+U) used 1.9 vCPU-hours.", "Of these, the runs added for the analysis of the Fermi level (methods run: r²SCAN+U) used 78 vCPU-minutes.", "A calculation may also rest on runs that weren't added for it."]}}